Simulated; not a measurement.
{"title": "AsH₃(g) → AsH₂* + H*, at the two atoms of one dimer (bare Si and bare Si) on Si(001)-2×1, with one Sn atom just under the site", "sort": "dissociative adsorption", "process": "epitaxy on Si from the vapour, or its doping, pretreatment or contamination", "equation": "AsH₃(g) → AsH₂* + H*", "surface": "Si(001)-2×1, with one Sn atom just under the site: rows of dimers, eight to a cell. It is clean. The site is the two atoms of one dimer (Si and Si), which are bare. In the equation, * marks a group on the surface.", "molecules": ["arsine"], "series": [{"series": "dissociative adsorption, as a guest atom changes (reaction: AsH₃(g) → AsH₂* + H*; crystal: Si; face: (001)-2×1; cover of the other sites: none; at the two atoms of one dimer (bare Si and bare Si))", "what_changes": "a guest atom", "here": "with one Sn atom just under the site"}, {"series": "dissociative adsorption, as the reaction changes (crystal: Si; face: (001)-2×1; cover of the other sites: none; a guest atom: with one Sn atom just under the site; at the two atoms of one dimer (bare Si and bare Si))", "what_changes": "the reaction", "here": "AsH₃(g) → AsH₂* + H*"}], "method": {"slab": "The slab has 7 atomic layers, and was built at the bulk's r²SCAN+rVV10 lattice constants. Its lowest two layers are held, as is the underside's ending of H. The top's reconstruction and cover were chosen, and weren't tested against others. For this record DFT relaxed all but the 64 held atoms of the slab's 144 (SnSi₁₁₁H₃₂), in a periodic cell of 15.37 by 15.37 Å at 90° (2.36 nm²) that is 25 Å high.", "dft": "Plane-wave PAW DFT in our DFT code, with a cutoff of 510 eV (around which the plane waves fade out), the single k-point (0.25, 0.25), Gaussian smearing of 0.02 eV and a dipole correction. Each gas is one molecule in a box, at the same cutoff. Structures were converged on r²SCAN+rVV10's own forces, to 0.03 eV/Å unless a doubt says otherwise, by our optimiser, in which a learned potential only chooses the next point. Each energy is then a single point with a search for lower electronic states, magnetic ones included. The values in HSE06-D3(BJ), rev-vdW-DF2 and RPBE are such single points on r²SCAN+rVV10's structures, and not those methods' own minima or saddles. RPBE has no dispersion term, so can put a state that dispersion binds, as it does a large adsorbed molecule, far too high.", "search": "Paths were searched with the potential PET-MAD (PET-MAD-S 1.6, learned from r²SCAN without spin), with D3(BJ) added. From 2 choices of reacting atoms it relaxed 209 poses with the bonds half made, tried to climb from 19 of them to saddles, and drove the bonds from 20 other starts, and found 26 paths, repeats included. Some of those tries were on this slab with its other bare atoms of group IV capped by H, since the potential can let them catch the fragments. A saddle from there was only a first guess on the bare slab. 3 of the lowest paths were then tried in DFT. The record gives one that runs downhill from the gas if there is one, and otherwise the lowest, preferring those without side reactions. Each saddle has a negative curvature in DFT, and was followed down on both sides. A lower path, or another reaction altogether, may exist. Any barrier between the gas and the path's start wasn't searched for in DFT.", "zero_point_terms": "They are harmonic, from the vibrations of 10 atoms at and around the reacting bonds, with all the others held. Each is for r²SCAN+rVV10's own states, and needn't suit a method whose value is between others. ", "warnings": "The optimiser's points go through the program's interface for dynamics, which can warn of a trajectory's energy whenever the search jumps to an unrelated structure. A real change of electronic state at a given structure shows against its single point, and is then listed as a doubt."}, "known_errors": ["This sort of step missed our check against measurements. Against 3 measured activation energies of hydrides' and HCl's sticking on Si(001) and Ge(001), with zero-point terms added and the lowest of our mechanisms for each, r²SCAN+rVV10 was off by 0.33 eV on average (98% of their mean size), and too low in each. On the same structures the error was 0.26 eV (77%) in HSE06-D3(BJ), 0.21 eV (62%) in rev-vdW-DF2, 0.19 eV (57%) in RPBE. An apparent activation energy of sticking is only a rough measure of the saddle's energy from the gas.", "In 94 random steps of this kind, a second search with two to four times the tries found a path more than 0.1 eV lower, or one with no barrier, in 6, where barriers averaged 1.0 eV. Six slower ones hadn't ended, and neither search can find a mechanism that wasn't among its routes.", "On our structures, mostly of non-metals, VASP's single points repeated 133 of r²SCAN+rVV10's barriers to 0.008 eV on average (1% of their mean size), and 159 reaction energies to 0.012 eV (1%). A finer k-mesh moved such values by under 0.01 eV on average (under 1%), and by 0.17 eV at most.", "Energies are electronic ones, extrapolated to no smearing, with no zero-point, thermal or entropy terms and no spin–orbit coupling. They hold for this slab and coverage, and the slab's size wasn't varied for this case."], "doubts": ["Some of these results are doubtful; see the notes after them."], "reacting_bonds": {"site_and_mechanism": "AsH₂ goes to a surface Si atom and H to the other", "bonds_to_form": ["As145–Si11", "H146–Si12"], "bonds_to_break": ["As145–H146"]}, "outcome": "One saddle was found on the path.", "values": [{"quantity": "barrier", "definition": "The energy of the saddle less that of the adsorbed complex. The path itself starts 0.05 eV above the latter, and no barrier between those two was calculated.", "eV": {"r²SCAN+rVV10": 0.61, "HSE06-D3(BJ)": 0.71, "rev-vdW-DF2": 0.6, "RPBE": 0.55}, "agreement": "The slab's 3 methods with dispersion span 0.11 eV, or 18% of r²SCAN+rVV10's value.", "zero_point_term_to_add_eV": {"r²SCAN+rVV10": -0.08}}, {"quantity": "saddle's energy from the gas", "definition": "The energy of the saddle less that of the reactants apart. It's negative where the saddle lies below the gas's level.", "eV": {"r²SCAN+rVV10": -0.4, "HSE06-D3(BJ)": -0.5, "rev-vdW-DF2": -0.25, "RPBE": 0.13}, "agreement": "The slab's 3 methods with dispersion agree on the sign, and span 0.25 eV, or 62% of r²SCAN+rVV10's value. RPBE, without dispersion, has the opposite sign to r²SCAN+rVV10.", "zero_point_term_to_add_eV": {"r²SCAN+rVV10": -0.01}}, {"quantity": "reverse barrier", "definition": "The energy of the saddle less that of the path's end.", "eV": {"r²SCAN+rVV10": 2.09, "HSE06-D3(BJ)": 2.04, "rev-vdW-DF2": 1.98, "RPBE": 1.99}, "agreement": "The slab's 3 methods with dispersion span 0.11 eV, or 5% of r²SCAN+rVV10's value.", "zero_point_term_to_add_eV": {"r²SCAN+rVV10": -0.07}}, {"quantity": "adsorption energy", "definition": "The energy of the adsorbed complex less that of the reactants apart. It's negative where the gas binds, before it reacts. Only places near the reacting sites were searched.", "eV": {"r²SCAN+rVV10": -1.01, "HSE06-D3(BJ)": -1.21, "rev-vdW-DF2": -0.85, "RPBE": -0.42}, "agreement": "The slab's 3 methods with dispersion agree on the sign, and span 0.36 eV, or 36% of r²SCAN+rVV10's value. RPBE, without dispersion, has the same sign as r²SCAN+rVV10.", "zero_point_term_to_add_eV": {"r²SCAN+rVV10": 0.07}}, {"quantity": "reaction energy", "definition": "The energy of the path's end less that of the reactants apart. It's negative where the step releases energy. The product is the minimum in which this path ends, and may not be the lowest.", "eV": {"r²SCAN+rVV10": -2.49, "HSE06-D3(BJ)": -2.55, "rev-vdW-DF2": -2.23, "RPBE": -1.86}, "agreement": "The slab's 3 methods with dispersion agree on the sign, and span 0.32 eV, or 13% of r²SCAN+rVV10's value. RPBE, without dispersion, has the same sign as r²SCAN+rVV10.", "zero_point_term_to_add_eV": {"r²SCAN+rVV10": 0.07}}], "rate_constants": {"about": "log₁₀ of rates in s⁻¹ over one saddle at one site, by harmonic transition-state theory. Each takes its method's energies, and r²SCAN+rVV10's quantum vibrations of the atoms that the zero-point terms cover, with those under 50 cm⁻¹ raised to that. The spread is that of the methods with dispersion. It isn't the whole error, since tunnelling, other paths, anharmonic motion and the other atoms' entropy are left out. None is given where a barrier is too low for the theory, or from a molecule that the method binds by under 3kT. They haven't been checked against measurements, and aren't rates of growth or etching.", "tables": [{"of": "From the gas over the saddle. It's for a free site and an ideal gas at 1 Torr, and holds while adsorbed molecules mostly desorb again. None is given where they would mostly fill the site.", "rates": [{"celsius": 400, "log10_per_second": {"r²SCAN+rVV10": null, "HSE06-D3(BJ)": null, "rev-vdW-DF2": 3.8, "RPBE": 0.9}}, {"celsius": 600, "log10_per_second": {"r²SCAN+rVV10": 4.4, "HSE06-D3(BJ)": null, "rev-vdW-DF2": 3.5, "RPBE": 1.3}}, {"celsius": 800, "log10_per_second": {"r²SCAN+rVV10": 4.1, "HSE06-D3(BJ)": 4.5, "rev-vdW-DF2": 3.4, "RPBE": 1.6}, "spread_in_decades": 1.1}, {"celsius": 1000, "log10_per_second": {"r²SCAN+rVV10": 3.9, "HSE06-D3(BJ)": 4.3, "rev-vdW-DF2": 3.3, "RPBE": 1.8}, "spread_in_decades": 1.0}]}, {"of": "From the adsorbed complex over the saddle. The molecule can desorb instead, so this doesn't rank gases by how readily they react. ", "rates": [{"celsius": 400, "log10_per_second": {"r²SCAN+rVV10": 8.3, "HSE06-D3(BJ)": 7.6, "rev-vdW-DF2": 8.4, "RPBE": 8.8}, "spread_in_decades": 0.8}, {"celsius": 600, "log10_per_second": {"r²SCAN+rVV10": 9.3, "HSE06-D3(BJ)": 8.7, "rev-vdW-DF2": 9.4, "RPBE": 9.7}, "spread_in_decades": 0.7}, {"celsius": 800, "log10_per_second": {"r²SCAN+rVV10": 9.9, "HSE06-D3(BJ)": 9.4, "rev-vdW-DF2": 10.0, "RPBE": 10.2}, "spread_in_decades": 0.6}, {"celsius": 1000, "log10_per_second": {"r²SCAN+rVV10": 10.3, "HSE06-D3(BJ)": 9.9, "rev-vdW-DF2": 10.4, "RPBE": 10.6}, "spread_in_decades": 0.5}]}, {"of": "Backwards from the path's end over the saddle.", "rates": [{"celsius": 400, "log10_per_second": {"r²SCAN+rVV10": -2.3, "HSE06-D3(BJ)": -1.9, "rev-vdW-DF2": -1.4, "RPBE": -1.5}, "spread_in_decades": 0.9}, {"celsius": 600, "log10_per_second": {"r²SCAN+rVV10": 1.3, "HSE06-D3(BJ)": 1.5, "rev-vdW-DF2": 1.9, "RPBE": 1.8}, "spread_in_decades": 0.6}, {"celsius": 800, "log10_per_second": {"r²SCAN+rVV10": 3.5, "HSE06-D3(BJ)": 3.7, "rev-vdW-DF2": 4.0, "RPBE": 4.0}, "spread_in_decades": 0.5}, {"celsius": 1000, "log10_per_second": {"r²SCAN+rVV10": 5.0, "HSE06-D3(BJ)": 5.2, "rev-vdW-DF2": 5.5, "RPBE": 5.4}, "spread_in_decades": 0.5}]}]}, "notes": ["HSE06-D3(BJ)'s values are less sure, since the program warned of the surface before the step, the saddle, the path's end and the adsorbed complex (dispersion reference change)."], "states": {"about": "All of these are r²SCAN+rVV10's, unless a key names another method. An atom's number is its place in the cell, and a bonded neighbour is any atom within about 1.3 times the sum of the covalent radii, which at a saddle can be a mere contact. Energies count from the surface before the step, with any arriving gas far away. An imaginary wavenumber is from DFT's curvature along a direction that the optimiser's model gave, so its size is a lower limit. Stiff vibrations are the harmonic ones above 1300 cm⁻¹, of the atoms around the reacting bonds alone. Bader's charges are left out where their basins were doubtful, and on a slab with covalent bonds between like atoms, where their signs can mislead. Löwdin's are on another scale, and are too positive by the electrons that their orbitals miss, as their mean shows. A slab's gap and edges are those of the whole thin slab at its k-points, surface states and underside included, so they aren't the material's own. Those points omit Γ, so they can overstate even the slab's gap, and serve only to compare states. Where a molecule has no bound empty level, its LUMO is a state of its box. The dipole is the whole cell's, and is positive where its positive end is on top.", "in_order": [{"state": "the surface before the step", "is": "a minimum", "bonded_neighbours_Å": {"Si11": "Si27 2.33, Si12 2.33, Sn23 2.53", "Si12": "Si11 2.33, Si28 2.38, Si24 2.39"}, "loewdin_charges_e": {"Si11": 0.18, "Si12": -0.12, "mean of all atoms": 0.04}, "gap_eV": {"r²SCAN+rVV10": 0.62, "HSE06-D3(BJ)": 1.0}, "band_edges_from_the_vacuum_eV": {"r²SCAN+rVV10": {"highest_filled": -5.36, "lowest_empty": -4.73}, "HSE06-D3(BJ)": {"highest_filled": -5.52, "lowest_empty": -4.52}}, "dipole_e_Å": -0.32}, {"state": "the arriving gas", "is": "a molecule of AsH₃", "lengths_Å": {"As145–H146": 1.52}, "stiff_vibrations_per_cm": [2189, 2204, 2204], "bonded_neighbours_Å": {"As145": "H148 1.52, H147 1.52, H146 1.52", "H146": "As145 1.52"}, "loewdin_charges_e": {"As145": 0.09, "H146": 0.03, "mean of all atoms": 0.04}, "homo_lumo_gap_eV": {"r²SCAN+rVV10": 6.79, "HSE06-D3(BJ)": 6.85}}, {"state": "the adsorbed complex", "is": "a minimum off the path, the lowest that was found with the gas whole, which may lie at another site", "energy_eV": -1.01, "lengths_Å": {"As145–H146": 1.5, "As145–Si16": 2.42, "As145–Si32": 3.71}, "stiff_vibrations_per_cm": [2118, 2260, 2278], "bonded_neighbours_Å": {"Si16": "Si32 2.36, Si28 2.36, Si15 2.42, As145 2.42", "Si32": "Si47 2.34, Si16 2.36, Si48 2.38, Si4 2.39", "As145": "H148 1.50, H146 1.50, H147 1.51, Si16 2.42", "H146": "As145 1.50"}, "loewdin_charges_e": {"Si16": 0.12, "Si32": 0.04, "As145": 0.44, "H146": 0.07, "mean of all atoms": 0.04}, "gap_eV": {"r²SCAN+rVV10": 0.63, "HSE06-D3(BJ)": 1.01}, "dipole_e_Å": 0.18, "other_bonds_since_the_reactants": "Si16–As145 formed"}, {"state": "the path's start", "is": "a minimum", "energy_eV": -0.96, "lengths_Å": {"As145–Si11": 2.42, "H146–Si12": 4.23, "As145–H146": 1.5}}, {"state": "the saddle", "is": "a saddle", "energy_eV": -0.4, "lengths_Å": {"As145–Si11": 2.4, "H146–Si12": 2.14, "As145–H146": 1.63}, "angles_deg": {"H146–As145–Si11": 86, "As145–H146–Si12": 114}, "imaginary_wavenumber_per_cm": 843, "stiff_vibrations_per_cm": [1497, 2095, 2247], "bonded_neighbours_Å": {"Si11": "Si27 2.34, Si12 2.41, As145 2.40, Sn23 2.56", "Si12": "Si28 2.37, Si24 2.38, Si11 2.41", "As145": "H147 1.50, H148 1.52, H146 1.63, Si11 2.40", "H146": "As145 1.63"}, "loewdin_charges_e": {"Si11": 0.05, "Si12": -0.15, "As145": 0.31, "H146": 0.06, "mean of all atoms": 0.04}, "gap_eV": {"r²SCAN+rVV10": 0.63, "HSE06-D3(BJ)": 1.01}, "dipole_e_Å": 0.13}, {"state": "the path's end", "is": "a minimum", "energy_eV": -2.49, "lengths_Å": {"As145–Si11": 2.38, "H146–Si12": 1.49, "As145–H146": 3.85}, "stiff_vibrations_per_cm": [2138, 2154, 2161], "bonded_neighbours_Å": {"Si11": "Si27 2.35, Si12 2.40, As145 2.38, Sn23 2.57", "Si12": "H146 1.49, Si28 2.35, Si24 2.37, Si11 2.40", "As145": "H147 1.52, H148 1.52, Si11 2.38", "H146": "Si12 1.49"}, "loewdin_charges_e": {"Si11": 0.07, "Si12": 0.17, "As145": 0.04, "H146": -0.04, "mean of all atoms": 0.04}, "gap_eV": {"r²SCAN+rVV10": 0.66, "HSE06-D3(BJ)": 1.04}, "dipole_e_Å": -0.24}]}, "structures": {"about": "Positions in Å of the reacting groups and the atoms that hold them, with the vacuum along +z. The slab is periodic in its plane, so two bonded atoms may be printed a cell apart. The minima and saddles are r²SCAN+rVV10's.", "the path's start": "Si11 8.66 7.84 14.91; Si12 11.03 7.72 15.35; Sn23 7.72 5.63 13.97; Si24 11.42 5.89 13.84; Si27 7.84 9.72 13.78; Si28 11.44 9.50 13.81; As145 7.62 8.03 17.08; H146 8.07 9.08 18.05; H147 7.71 6.80 17.94; H148 6.14 8.25 17.07", "the saddle": "Si11 8.54 7.84 14.95; Si12 10.93 7.72 15.21; Sn23 7.71 5.62 14.00; Si24 11.44 5.84 13.82; Si27 7.82 9.74 13.79; Si28 11.44 9.54 13.78; As145 8.62 8.23 17.32; H146 10.24 8.34 17.14; H147 8.55 6.88 17.98; H148 7.64 9.01 18.18", "the path's end": "Si11 8.42 7.85 15.17; Si12 10.81 7.73 15.04; Sn23 7.72 5.69 13.99; Si24 11.42 5.81 13.79; Si27 7.83 9.69 13.82; Si28 11.44 9.59 13.75; As145 7.76 8.18 17.44; H146 11.44 7.74 16.39; H147 7.88 6.69 17.73; H148 6.29 8.04 17.07"}, "notes_on_the_results": {"doubts": ["In the adsorbed complex the molecule is bonded to Si16, outside the named site. So a value that counts from or to that complex isn't this site's own."]}, "run_times": ["relaxations with the learned potential PET-MAD and D3(BJ) (144 atoms): 39 s on 8 vCPUs (AMD EPYC).", "r²SCAN+rVV10 relaxation in our DFT code, with the learned potential PET-MAD choosing the steps, 4 runs (144 to 148 atoms): 73 to 335 s each on 16 vCPUs (AMD EPYC, Intel Xeon).", "r²SCAN+rVV10 single point in our DFT code, with a search for lower electronic states, 7 runs (144 to 148 atoms): 193 to 253 s each on 16 vCPUs (AMD EPYC, Intel Xeon).", "search for the step's paths with the learned potential PET-MAD and D3(BJ), 2 runs (148 to 162 atoms): 3,362 to 5,364 s each on 16 vCPUs (AMD EPYC).", "r²SCAN+rVV10 relaxation of a molecule in our DFT code, with the learned potential PET-MAD choosing the steps (4 atoms): 14 s on 8 vCPUs (AMD EPYC).", "r²SCAN+rVV10 single point of a molecule in our DFT code, with a search for lower electronic states (4 atoms): 15 s on 8 vCPUs (AMD EPYC).", "r²SCAN+rVV10 search for saddles and their ends in our DFT code, with the learned potential PET-MAD choosing the steps (148 atoms): 1,492 s on 16 vCPUs (Intel Xeon).", "rev-vdW-DF2 single point of a molecule in our DFT code, with a search for lower electronic states (4 atoms): 11 s on 8 vCPUs (AMD EPYC).", "RPBE single point of a molecule in our DFT code, with a search for lower electronic states (4 atoms): 7 s on 8 vCPUs (AMD EPYC).", "HSE06-D3(BJ) single point of a molecule in our DFT code, with a search for lower electronic states (4 atoms): 12 s on 8 vCPUs (AMD EPYC).", "rev-vdW-DF2 single point in our DFT code, with a search for lower electronic states (144 atoms): 106 s on 16 vCPUs (AMD EPYC).", "RPBE single point in our DFT code, with a search for lower electronic states (144 atoms): 82 s on 16 vCPUs (Intel Xeon).", "HSE06-D3(BJ) single point in our DFT code, with a search for lower electronic states (144 atoms): 20 s on one H200.", "rev-vdW-DF2 single points on 3 structures in our DFT code, with a search for lower electronic states (148 atoms): 371 s on 16 vCPUs (Intel Xeon).", "RPBE single points on 3 structures in our DFT code, with a search for lower electronic states (148 atoms): 239 s on 16 vCPUs (AMD EPYC).", "HSE06-D3(BJ) single points on 3 structures in our DFT code, with a search for lower electronic states (148 atoms): 67 s on one H200.", "r²SCAN+rVV10 force constants by finite differences in our DFT code, 4 runs (144 to 148 atoms): 636 to 983 s each on 16 vCPUs (AMD EPYC).", "r²SCAN+rVV10 force constants by finite differences in our DFT code (4 atoms): 38 s on 8 vCPUs (AMD EPYC)."]}